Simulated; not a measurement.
{"formula": "Na2SeO3", "space_group": "P2_1/c", "property": "barrier to an ion's migration", "of": {"ion": "Na", "charge": 1, "mechanism": "vacancy", "path": "the easiest"}, "method": {"name": "HSE06 in a supercell, on paths from nudged elastic bands in the learned potential PET-MAD", "program": "The DFT code, with UPET 0.3.1 and ASE 3.30 for the paths", "known_error": "In our tests on 21 barriers of charged defects in insulators, nearly all of them vacancies, HSE06 missed the measured one by 0.16 eV on average and was too low in 17, where r²SCAN missed by 0.13 eV."}, "notes": ["The barrier is the least energy, above the lowest form of one isolated vacancy, at which the hops that were found join into an endless path. The energy to make the vacancy, its binding to other defects, and zero-point motion are left out.", "The supercell has 48 atoms and repeats every 8.3 Å, with the crystal's lattice held. The vacancy is made by removing Na⁺, against a uniform background charge, so no polaron goes with it. The lattice is r²SCAN's, and HSE06's own could give another barrier. The potential has no notion of charge, so its own energies may be those of another charge.", "The potential's own figures and the size corrections come from structures that the learned potential PET-MAD relaxed and DFT didn't. The potential was trained on r²SCAN, and has no notion of charge.", "Each energy has its own size correction, for the strain between the defect and its periodic copies, which the potential finds in a cell of 288 atoms.", "HSE06 samples the supercell's whole zone with one special k-point.", "An element's sites are numbered in the order in which the structure lists them.", "The search follows a limited number of forms and hops, and can miss a lower path.", "Fixed settings of the search for hops, unless a run says otherwise: BFGS relaxes the defect's forms to 0.015 eV/Å or for 150 steps, whichever comes first. Each hop is first relaxed halfway along, in up to 5 of the roomiest ways past the atoms in between. Only hops that may bear on a barrier, and a few more, get a band, by one of those ways. Another way gets one only if its middle lies below that band's top, so a lower way can be missed. A band starts with 5 to 9 images between its ends, and has springs of 1 eV/Å² and the improved tangent. FIRE moves it to 0.3 eV/Å or for 25 steps, and then, with its top image climbing and looser limits for the others, to 0.04 eV/Å or for 80 steps. A band that passes a resting place is split there. A top image that hasn't settled is then moved on its own, by BFGS. A hop is given up if its ends relax to other places, if over 0.12 eV/Å is left on its top image, or if an atom jumps over 2.2 Å between images. In a larger cell BFGS relaxes each form and saddle to 0.01 eV/Å or for 110 steps, with a saddle kept from moving along its unstable mode, or along its band if none is found. It counts as lost there if its fastest atom's distance to one of its 4 nearest neighbours changes by over 0.3 Å. Any band still running 120 minutes into the search is stopped, and so is any relaxation at 180 minutes.", "Fixed settings of the denser bands in PET-MAD: up to 12 hops that still have no saddle, and may decide the easiest path or the barrier that was asked for, get such bands from two starts, and keep the lower. Those have 7 to 35 images between their ends, whatever number the run has set, and springs of 5 eV/Å². FIRE moves them whole for up to 250 steps, and only then do their top images climb, by BFGS. They are given up 220 minutes into the search, and in this potential the search's other two limits on time are 180 minutes longer than usual.", "Fixed settings of DFT's correction of a hop: it takes up to 10 quasi-Newton steps, which start from the potential's force constants and move no atom over 0.2 Å. They end once the next is predicted to change the energy by under 0.02 eV, or 0.06 after the last that is allowed, and that change is added. A saddle whose first forces reach 0.15 eV/Å (rms) is also tested by a step off it, if any step is left. HSE06 takes its own such steps after the semilocal functional's, from that one's geometry and force constants wherever it has settled the cell.", "The remaining notes are on the crystal's structure and ground state.", "The gap in r²SCAN is typically 20 to 30% too narrow, by our tests."], "values": {"barrier_eV": 0.46, "path_crosses_the_crystal": "along c", "hops_calculated_in_DFT": [{"between": "Na1 and Na2", "length_Å": 3.39, "saddle_above_the_lowest_form_eV": 0.35}, {"between": "Na1 and Na2", "length_Å": 3.39, "saddle_above_the_lowest_form_eV": 0.46}, {"between": "Na1 and Na2", "length_Å": 3.41, "saddle_above_the_lowest_form_eV": 0.54}], "energy_above_the_lowest_form_eV": {"Na1": 0.0, "Na2": 0.01}, "neighbours_of_the_moving_ion": {"at_the_limiting_saddle": "3 O at 2.15 to 2.51 Å, 2 more O at 2.83 Å and 2 Se at 2.89 to 2.96 Å", "nearest_other_atom_there": "O at 2.97 Å", "nearest_O_there_had_they_not_moved": "1.86 to 2.55 Å", "nearest_O_when_it_is_on_its_lattice_site": "6 at 2.34 to 2.62 Å"}, "size_correction_in_the_barrier_eV": -0.05, "by_the_learned_potential_alone": {"barrier_eV": 0.43, "energies_along_the_limiting_hop_without_size_correction_eV": [0.0, 0.13, 0.35, 0.48, 0.41, 0.19, 0.02], "limiting_hop_bows_by_Å": 0.1}}, "structure": {"cell": {"a": 4.865, "b": 9.942, "c": 6.816, "beta": 91.17}, "sites": [["Na", "4e", 0.2395, 0.087, 0.1497], ["Na", "4e", 0.2576, 0.7468, 0.0884], ["Se", "4e", 0.2761, 0.0836, 0.6872], ["O", "4e", 0.2181, 0.21, 0.8526], ["O", "4e", 0.2531, 0.558, 0.3302], ["O", "4e", 0.3779, 0.5995, 0.837]], "relaxed_in": "r²SCAN", "starting_structure": "a measured one from the Crystallography Open Database"}, "ground_state": {"method": "r²SCAN", "program": "dft", "energy_above_hull_meV_per_atom": 0, "magnetic_order": "none"}, "notes_on_the_results": {"notes": ["As the potential relaxes it, without DFT, the vacancy is lowest at Na1. It is as low at Na2.", "For comparison, r²SCAN by the DFT code puts the limiting saddle 0.47 eV above the same form of the vacancy, with the same correction for the cell's size, where HSE06 has 0.46. r²SCAN's forces were already small for the vacancy, which it left as the potential had relaxed it.", "On the vacancy as the potential had relaxed it, HSE06 found forces of 0.32 eV/Å (rms), and took 1 step, which moved atoms by up to 0.04 Å. On the saddle as r²SCAN had relaxed it, HSE06 found forces of 0.41 eV/Å (rms), and took 1 step, which moved atoms by up to 0.03 Å.", "Of 12 candidate hops, the potential has a finished band for 8. With no correction for the cell's size, it has the limiting hop's top at 0.48 eV. The lowest hops that this calculation left to the potential are one from Na1 to Na2, of 3.32 Å, with its top at 0.57 eV; one from Na1 to Na2, of 3.43 Å, at 0.64 eV; one from Na1 to Na1, of 3.52 Å, at 0.67 eV. Those with no finished band include one from Na1 to Na2, of 4.47 Å, whose roughly relaxed middle lies at 2.18 eV.", "HSE06's barrier was sought only for the easiest path. In the semilocal functional, the easiest path takes 0.47 eV, and joining hops into one network in all three directions takes 0.57 eV, by a calculation that rests partly on structures which only the potential relaxed.", "In the supercell the potential has 0.48 eV for the saddle that limits its own easiest path, and on the same structures, with no atom moved, a second potential, PET-OMat, has 0.53 eV."]}, "run_times": {"this_property": ["HSE06 single point, 14 runs: from 13 s (24 atoms, 12 k-points) to 28 s (47 atoms, 1 k-point, charged cell) on 16 vCPUs (AMD EPYC), summing to 5.3 min.", "r²SCAN single point, 9 runs: from 9 s (24 atoms, 12 k-points) to 15 s (47 atoms, 1 k-point, charged cell) on 4 vCPUs (AMD EPYC), summing to 1.9 min.", "The learned potential PET-MAD, relaxations and nudged elastic bands for a vacancy's hops, then single points of the smaller cell in PET-OMat (47 atoms, at least 8 paths, minima and saddles relaxed again with 287 atoms): 2.0 min on 16 vCPUs (Intel Xeon).", "The learned potential PET-MAD, finite-difference Hessian to precondition DFT's steps, 5 runs (47 atoms): 26 to 34 s each on 4 vCPUs, summing to 2.5 min.", "Together these used 2.3 vCPU-hours."]}}